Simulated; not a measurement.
{"formula": "RbHg3F7", "space_group": "C2/m", "property": "refractive index and optical absorption", "method": {"name": "r²SCAN by independent particles, moved to HSE06's gap, without excitons, local fields, phonons or spin–orbit coupling", "program": "dft", "known_error": "In our tests on 54 crystals with direct gaps over 1.2 eV, it missed the refractive index measured below the gap by 3% on average, while Abbe numbers were about a quarter too high, and absorption near the edge was often only half the measured."}, "notes": ["If p, d or f levels of Hg form a band edge, spin–orbit coupling mixes them, which can brighten a weak or forbidden transition, though not one that parity forbids, and can shrink the spread between polarisations.", "The onsets share the error of HSE06's gap. In our tests on 150 semiconductors to which it gave 1 to 4 eV, HSE06 missed the measured gap by 0.3 eV on average, and was up to about 1 eV too narrow in ionic ones.", "The remaining notes are on the crystal's structure and ground state.", "The gap of a halide in r²SCAN is typically 25 to 35% too narrow, by our tests.", "With spin–orbit coupling a gap in r²SCAN is usually too narrow, so it needn't be nearer the real one than the gap without."], "caution": "Some of these results are doubtful; see the notes after them.", "values": {"refractive_index_at_long_wavelengths": 1.69, "electronic_permittivity": 2.86, "refractive_index_at_589_nm": 1.72, "refractive_index_at_589_nm_by_polarisation": {"at 38° from a": 1.71, "at 15° from c": 1.71, "along b": 1.76}, "birefringence_at_long_wavelengths": 0.044, "birefringence_at_589_nm": 0.053, "abbe_number": 27, "onset_of_direct_absorption_at_1_per_μm_eV": 3.62, "onset_above_band_gap_eV": 0.66, "onset_of_direct_absorption_at_10_per_μm_eV": 4.8, "direct_absorption_at_589_nm_per_μm": 0, "efficiency_of_an_ideal_solar_cell_0.5_μm_thick_by_direct_absorption_percent": 1.4}, "structure": {"cell": {"a": 7.569, "b": 8.408, "c": 6.154, "beta": 113.11}, "sites": [["Rb", "2a", 0, 0, 0], ["Hg", "2b", 0, 0.5, 0], ["Hg", "4h", 0, 0.2669, 0.5], ["F", "2c", 0, 0, 0.5], ["F", "4i", 0.3765, 0, 0.2741], ["F", "8j", 0.1654, 0.2882, 0.2459]], "relaxed_in": "r²SCAN", "starting_structure": "a calculated one from the Alexandria database"}, "ground_state": {"method": "r²SCAN", "program": "dft", "energy_above_hull_meV_per_atom": 33, "magnetic_order": "none"}, "notes_on_the_results": {"notes": ["Every transition is moved up by 1.26 eV, which makes the least direct gap 3.16 eV, as in HSE06. The band gap in HSE06 is 2.96 eV, and without phonons nothing is absorbed between the two.", "The transition across r²SCAN's least direct gap, at Γ, is weak: its Kane energy 2|p|²/m is 0.05 eV, as a mean over polarisations. The first transition at that point whose mean Kane energy is 1 eV or more lies 1.46 eV higher.", "Direct absorption that is under 1 per μm, but can still matter in a thick piece, begins at the least direct gap of 3.16 eV.", "Some polarisation reaches 1 per μm at 3.22 eV, and at 4.22 eV all of them do, a spread of 1.00 eV. The first polarisation lies along b and the last at 32° from c, 90° apart.", "Up to 10 eV, the mean ε₂, smoothed by 0.1 eV, has a peak of 1.9 at 6.6 eV.", "Sunlight (AM1.5G) offers 2.1 mA/cm² above the band gap of 2.96 eV, of which a film 500 nm thick on a mirror, with no reflection at its front, absorbs 0.6 by direct transitions. With only the radiative loss of a perfect absorber with that gap, a film's efficiency would be 1.4%.", "Spin–orbit coupling, which is left out, narrows the least direct gap by 0.11 eV, and may move the onsets by as much."]}, "run_times": {"this_property": ["HSE06 single point with band energies (11 atoms, 48 k-points, bands at 4 k-points): 21 s on 16 vCPUs (Intel Xeon).", "r²SCAN single point with independent-particle optics (11 atoms, 100 k-points, 97 bands, k·p interpolation between the k-points): 61 s on 4 vCPUs (Intel Xeon).", "r²SCAN single point with independent-particle optics (11 atoms, 100 k-points, 1 k-point for the optics, 17 empty bands): 22 s on 4 vCPUs (Intel Xeon).", "Together these used 11 vCPU-minutes."]}}